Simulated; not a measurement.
{"formula": "Gd3FeGaS7", "space_group": "P6_3", "property": "magnetic ground state among collinear orders", "method": {"name": "r²SCAN", "program": "dft", "known_error": "On insulators without a U in our tests, it told rightly whether a magnet has a net moment or is an antiferromagnet in 124 of 135, missed measured ordered moments by 0.4 μB on average, and gave an order to 9 of 22 that really have none. Its competing phases and elements may have used one too. Put on one zero, their energies agreed within 0.13 meV per atom in nine of ten, but about one magnetic run in fifty ended in another state."}, "notes": ["The moments are spins alone, and a site's is that within a sphere whose radius is about 0.4 of its atom's shortest bond."], "caution": "Some of these results are doubtful; see the notes after them.", "structure": {"cell": {"a": 9.711, "c": 6.155}, "sites": [["Gd", "6c", 0.1538, 0.3769, 0], ["Fe", "2a", 0, 0, 0.3243], ["Ga", "2b", "1/3", "2/3", 0.4243], ["S", "2b", "1/3", "2/3", 0.7889], ["S", "6c", 0.09, 0.5691, 0.2696], ["S", "6c", 0.1006, 0.2358, 0.5834]], "relaxed_in": "r²SCAN", "starting_structure": "a measured one from the Crystallography Open Database"}, "values": {"magnetic_order": "ferrimagnetic", "kind_of_order_is_decided_in_this_method": true, "net_moment_μB_per_formula_unit": 7.0, "magnetisation_T": 0.32, "site_moments_μB": {"Gd": [6.97, -6.98], "Fe": [3.33, -3.33]}, "list_of_orders_from_another_structure_or_filling": [{"order": "the ground state's order (spins opposed in all of the Fe–Fe pairs at 3.11 Å, 1/3 of the Gd–Gd pairs at 4.23 Å, 2/3 at 4.45 Å and 2/3 at 5.61 Å)", "energy_meV_per_magnetic_atom": -48}, {"order": "spins opposed in all of the Fe–Fe pairs at 3.11 Å, 2/3 of the Gd–Gd pairs at 4.23 Å, 1/3 at 4.45 Å and all at 5.61 Å", "energy_meV_per_magnetic_atom": -47}, {"order": "spins opposed in all of the Fe–Fe pairs at 3.11 Å, 1/3 of the Gd–Gd pairs at 4.23 Å, 1/3 at 4.45 Å and 1/3 at 5.61 Å", "energy_meV_per_magnetic_atom": -46}, {"order": "Fe opposed to Gd", "energy_meV_per_magnetic_atom": -6.6}, {"order": "parallel spins", "energy_meV_per_magnetic_atom": 0}]}, "ground_state": {"method": "r²SCAN", "program": "dft", "energy_above_hull_meV_per_atom": 8}, "notes_on_the_results": {"notes": ["By their coarse meshes of k-points, the list's energies can be several meV off.", "Fe spins are opposed in all of the Fe–Fe pairs at 3.08 Å. Gd spins are opposed in 1/3 of the Gd–Gd pairs at 4.26 Å and in 2/3 at 4.43 Å.", "This is the lowest state found from 31 collinear starts. The list's distances and energies, per Gd or Fe atom, are from rougher runs with fewer k-points, on the structure to which parallel spins first relaxed. With the two compared states relaxed and with the full k-points, this state lies 16.3 meV per Gd or Fe atom below parallel spins. The list leaves out further states, from −46 up. In the list, the states at −6.6 and 0 are metals.", "Parallel spins gain 37 meV per Gd or Fe atom by a distortion that changes the crystal's symmetry, to which an opposed order led, and the comparison allows for that.", "In its magnetic order, a distortion strains the crystal by up to 0.4% and shifts atoms by up to 0.03 Å, which is averaged out in the structure that is given. Before that averaging, Fe has 6 S at 2.45 to 2.55 Å.", "The list is from before parallel spins gained 37 meV per Gd or Fe atom, so its differences hold much of that gain, and aren't couplings of the spins.", "Without a U, the gap in r²SCAN of a compound with moments on an open d shell can be several times too narrow."]}}